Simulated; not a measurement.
{"formula": "CsKTiS3", "space_group": "C2/c", "property": "relaxed structure and formation energy", "method": {"name": "r²SCAN+rVV10", "program": "dft"}, "notes": ["A learned potential took the relaxation's first steps, and DFT finished it. No distortion of lower symmetry was looked for, except any that an order of spins or orbitals brings, so the crystal may be unstable against one.", "The hull is built from a list of measured and predicted phases of these elements, in the same method. Most of those were relaxed by a learned potential and then loosely by DFT, which in a few left the potential's cell as it was.", "In our tests the cohesive energies of 22 transition metals missed by 0.4 eV per atom on average, and a compound carries its elements' errors in proportion.", "A label such as S1 counts that element's sites, in the structure's order.", "Our list of phases has no other structure of this formula, so none was compared.", "The gap in r²SCAN+rVV10 is typically 20 to 30% too narrow, by our tests."], "values": {"formation_energy_eV_per_atom": -1.599, "energy_above_hull_meV_per_atom": 32, "cohesive_energy_eV_per_atom": 4.24, "band_gap_eV": 1.61, "gap_is_direct": true, "least_direct_gap_eV": 1.61, "density_g_per_cm3": 3.05, "volume_Å3_per_atom": 28.64, "magnetic_order": "none", "dimensions_of_bonding": 3, "is_polar": false, "nearest_neighbours_Å": {"Ti–S": 2.23, "K–S": 3.03, "Cs–S": 3.44}, "neighbours": {"Cs": "8 S at 3.44 to 3.79 Å [distorted CsS₈ cube]", "K": "5 S (1 at 3.03, 2 at 3.04 and 2 at 3.09 Å) [distorted KS₅ trigonal bipyramid]", "Ti": "5 S (1 at 2.23, 2 at 2.33 and 2 at 2.50 Å) [TiS₅ trigonal bipyramid]", "S1": "1 Ti at 2.23 Å, 1 K at 3.03 Å and 4 Cs (2 at 3.44 and 2 at 3.71 Å)", "S2": "2 Ti at 2.33 and 2.50 Å (95° apart), 2 K at 3.04 and 3.09 Å and 2 Cs at 3.73 and 3.79 Å"}, "shortest_distances_of_other_pairs_Å": {"Ti–Ti": 3.58, "Cs–K": 3.99}, "lowest_mixture_of_other_formulas": [{"formula": "Cs2TiS3", "space_group": "Cmcm", "share_of_atoms": 0.5, "formation_energy_eV_per_atom": -1.66, "structure_is_from": "the Materials Project"}, {"formula": "K2TiS3", "space_group": "C2/c", "share_of_atoms": 0.5, "formation_energy_eV_per_atom": -1.601, "structure_is_from": "the Materials Project"}], "energy_above_that_mixture_meV_per_atom": 32}, "structure": {"cell": {"a": 7.304, "b": 14.487, "c": 6.673, "beta": 103.26}, "sites": [["Cs", "4e", 0, 0.2567, 0.25], ["K", "4e", 0, 0.5919, 0.25], ["Ti", "4e", 0, 0.9554, 0.25], ["S", "4e", 0, 0.8013, 0.25], ["S", "8f", 0.2096, 0.0392, 0.5012]], "relaxed_in": "r²SCAN+rVV10", "before_relaxation": {"source": "a calculated one from the Alexandria database", "space_group": "C2/c", "cell": {"a": 7.548, "b": 14.548, "c": 6.771, "beta": 100.64}, "sites": [["Cs", "4e", 0, 0.249, 0.25], ["K", "4e", 0, 0.5862, 0.25], ["Ti", "4e", 0, 0.9541, 0.25], ["S", "4e", 0, 0.8002, 0.25], ["S", "8f", 0.2041, 0.034, 0.4966]]}}, "notes_on_the_results": {"notes": ["Through its 5 S, Ti shares edges with 2 Ti. That count leaves out Cs and K.", "The formation energy is relative to bcc Cs, bcc K, ω-Ti (lower in r²SCAN+rVV10 than its usual form) and orthorhombic S₈.", "No moments survive from a start with parallel spins.", "The band gap is direct, at the zone-boundary point k = (0, 1, 0). Here k is in the reciprocal axes of the conventional cell."], "on_the_method": {"known_error": "On compounds with a large volume per atom in our tests, it missed measured formation enthalpies by 0.06 eV per atom and volumes by 1.7% on average. Its competing phases and elements may have used any of our builds. Put on one zero, their energies agreed within 0.13 meV per atom in nine of ten, but about one magnetic run in fifty ended in another state."}}, "run_times": {"relaxation_and_ground_state": ["The learned potential PET-MAD, first guess at the structure, which DFT may not use (12 atoms): 10 s on 4 vCPUs (AMD EPYC).", "r²SCAN+rVV10 single point (12 atoms, 24 k-points, spin-polarised): 25 s on 4 vCPUs (Intel Xeon).", "r²SCAN+rVV10 single point (12 atoms, 120 k-points): 8 s on 16 vCPUs (Intel Xeon).", "r²SCAN+rVV10 relaxation (12 atoms, 24 k-points, 6 steps): 15 s on 16 vCPUs (Intel Xeon).", "r²SCAN+rVV10 single point with band energies (12 atoms, 32 k-points, bands at 72 k-points): 9 s on 16 vCPUs (Intel Xeon).", "r²SCAN+rVV10 single point with band energies (12 atoms, 32 k-points, bands at 5 k-points): 13 s on 4 vCPUs (Intel Xeon).", "Together these used 12 vCPU-minutes."]}}